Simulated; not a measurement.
{"formula": "NaSbS2", "space_group": "C2/c", "property": "Seebeck coefficient against doping and temperature", "of": {"carriers": "holes"}, "method": {"name": "Boltzmann equation at a constant relaxation time, on r²SCAN's bands with spin–orbit coupling", "program": "The DFT code and BoltzTraP2 26.3.1", "known_error": "In our only tests with gaps over 1 eV in r²SCAN, on three oxides and TiCoSb, whose gaps reach 2.2 eV, it fell short of all 14 measured coefficients, typically by a third."}, "notes": ["Each mass is that of one parabolic band with as many holes and the same conductivity or Seebeck coefficient.", "The values without an axis are for grains of all orientations side by side. In so low a symmetry the axes are the conductivity's principal ones, which are found anew at each doping and temperature.", "While one sign of carrier conducts, the coefficient depends on how the relaxation time changes with energy, and not on its length. The second set of values has scattering in proportion to the density of states, which in doped crystals missed measurements by more, nearly always falling short, and sometimes had the wrong sign.", "Doping only moves the Fermi level in the static crystal's bands, which is crude at 10²¹ per cm³. Phonon drag and polarons are left out, and whether the crystal can be so doped or so heated isn't calculated.", "The remaining notes are on the crystal's structure and ground state.", "The gap in r²SCAN is typically 20 to 30% too narrow, by our tests."], "caution": "Some of these results are doubtful; see the notes after them.", "values": {"net_doping_per_cm3": [1e+18, 1e+19, 1e+20, 1e+21], "seebeck_coefficient_microvolt_per_K": {"300 K": [388, 200, 66, 33], "600 K": [486, 292, 126, 65], "900 K": [545, 358, 182, 92]}, "seebeck_coefficient_with_scattering_by_density_of_states_microvolt_per_K": {"300 K": [336, 151, 29, -21], "600 K": [423, 230, 65, -22], "900 K": [476, 281, 101, -12]}, "seebeck_coefficient_by_axis_microvolt_per_K": {"best conducting": {"300 K": [389, 201, 67, 34], "600 K": [488, 294, 129, 66], "900 K": [548, 360, 185, 91]}, "second": {"300 K": [387, 199, 65, 28], "600 K": [484, 289, 124, 57], "900 K": [538, 353, 176, 81]}, "third": {"300 K": [388, 200, 65, 38], "600 K": [485, 290, 124, 82], "900 K": [553, 359, 185, 113]}}, "conductivity_over_relaxation_time_1e18_per_ohm_m_s": {"300 K": [0.066, 0.65, 5.5, 31], "600 K": [0.059, 0.58, 5.1, 30], "900 K": [0.052, 0.51, 4.6, 29]}, "conductivity_over_relaxation_time_by_axis_1e18_per_ohm_m_s": {"best conducting": {"300 K": [0.096, 0.94, 8.1, 49], "600 K": [0.086, 0.85, 7.6, 47], "900 K": [0.077, 0.75, 6.9, 45]}, "second": {"300 K": [0.072, 0.7, 5.9, 30], "600 K": [0.063, 0.62, 5.4, 29], "900 K": [0.055, 0.54, 4.8, 27]}, "third": {"300 K": [0.031, 0.3, 2.6, 13], "600 K": [0.027, 0.27, 2.4, 14], "900 K": [0.024, 0.24, 2.1, 14]}}, "undoped_seebeck_coefficient_microvolt_per_K": {"600 K": -37, "900 K": -101}, "undoped_seebeck_coefficient_with_scattering_by_density_of_states_microvolt_per_K": {"600 K": 766, "900 K": 476}, "undoped_seebeck_coefficient_by_axis_microvolt_per_K": {"best conducting": {"600 K": -81, "900 K": -130}, "second": {"600 K": -189, "900 K": -218}, "third": {"600 K": 887, "900 K": 612}}, "undoped_conductivity_over_relaxation_time_1e18_per_ohm_m_s": {"600 K": 8.9e-05, "900 K": 0.0071}, "undoped_conductivity_over_relaxation_time_by_axis_1e18_per_ohm_m_s": {"best conducting": {"600 K": 0.00013, "900 K": 0.011}, "second": {"600 K": 0.00011, "900 K": 0.0087}, "third": {"600 K": 2.4e-05, "900 K": 0.0018}}, "undoped_carriers_of_each_sign_per_cm3": {"600 K": 790000000000000.0, "900 K": 6.7e+16}, "fermi_level_below_the_valence_band_top_eV": {"300 K": [-0.05, 0.02, 0.16, 0.48], "600 K": [-0.16, -0.04, 0.13, 0.45], "900 K": [-0.3, -0.12, 0.09, 0.42]}, "conductivity_mass_in_electron_masses": {"300 K": [0.42, 0.43, 0.51, 0.91], "600 K": [0.48, 0.48, 0.55, 0.94], "900 K": [0.55, 0.55, 0.61, 0.98]}, "seebeck_mass_in_electron_masses": {"300 K": [0.44, 0.45, 0.49, 1.1], "600 K": [0.47, 0.48, 0.52, 1.1], "900 K": [0.53, 0.54, 0.59, 1.1]}, "highest_power_factor_over_relaxation_time_1e10_W_per_m_K2_s": {"300 K": 3.4, "600 K": 13, "900 K": 24}, "doping_at_that_power_factor_per_cm3": {"300 K": 1e+21, "600 K": 1e+21, "900 K": 1e+21}, "seebeck_coefficient_at_that_power_factor_microvolt_per_K": {"300 K": 33, "600 K": 65, "900 K": 92}, "with_a_coefficient_of_at_least_100_microvolt_per_K": {"highest_power_factor_over_relaxation_time_1e10_W_per_m_K2_s": {"300 K": 2.9, "600 K": 8.2, "900 K": 22}, "doping_at_that_power_factor_per_cm3": {"300 K": 3e+19, "600 K": 1e+20, "900 K": 7e+20}, "seebeck_coefficient_at_that_power_factor_microvolt_per_K": {"300 K": 135, "600 K": 120, "900 K": 100}}, "gap_of_these_bands_eV": 1.15}, "structure": {"cell": {"a": 8.285, "b": 8.328, "c": 6.863, "beta": 124.58}, "sites": [["Na", "4e", 0, 0.1343, 0.25], ["Sb", "4e", 0, 0.6015, 0.25], ["S", "8f", 0.2213, 0.4114, 0.2407]], "relaxed_in": "r²SCAN", "starting_structure": "a measured one from the Crystallography Open Database"}, "ground_state": {"method": "r²SCAN", "program": "dft", "energy_above_hull_meV_per_atom": 0, "magnetic_order": "none"}, "notes_on_the_results": {"notes": ["The bands have a gap of 1.15 eV, against a gap of 1.20 eV without spin–orbit coupling.", "Within 0.3 eV of their top, the valence bands have maxima at the zone-boundary point k = (0, 1, 0) (one valley). Here k is in the reciprocal axes of the conventional cell. Valleys with a barrier of under 15 meV between them count as one. Where two bands cross, the interpolation can make the crossing look like a valley.", "The sums count the calculated bands' states within 1.2 eV of the band edges, with BoltzTraP2's limit on the Fermi function's argument (fd._FD_XMAX) set to 60. For the second set, our script finds the mean squared velocity at each energy in bins of 0.005 meV, on up to eight randomly shifted k-meshes.", "BoltzTraP2 interpolated the bands from 658 k-points that symmetry leaves distinct, and misses further points near the edges by about 2 meV. As a check, the sums were repeated with those further points in the interpolation, with other random shifts. That changes the given tables of Seebeck coefficients and conductivities by 2% or less, with a coefficient's size taken as at least 86 μV/K and at most 500.", "The undoped values hang on the gap, and the coefficient above all on the assumption that electrons and holes have the same relaxation time. At 600 and 900 K the two sets disagree even in its sign, so the bands alone don't settle it. At 600 and 900 K they hold only for a perfect crystal, since a real one's defects can outnumber so few carriers. At 300 K so few carriers cross the gap that they aren't given.", "The highest power factor is sought among the dopings of 10¹⁷ to 10²¹ per cm³ that give the coefficient the carriers' own sign, and leave the Fermi level within 0.5 eV of the gap. At 300, 600 and 900 K it is still rising at one of those limits. At 300, 600 and 900 K its coefficient is under 100 μV/K in size, so the carriers' own conduction of heat would leave a poor thermoelectric.", "The remaining notes are on the crystal's structure and ground state.", "The crystal's relaxation began in space group P-1 with 8 atoms in the primitive cell, and ended within 0.03 Å of the higher symmetry of space group C2/c."]}, "run_times": {"this_property": ["r²SCAN+SOC single point with band energies, 3 runs (8 atoms, 4×4×4 k-mesh): from 19 s (bands at 122 k-points) to 41 s (bands at 307 k-points) on 16 vCPUs (AMD EPYC), summing to 88 s.", "BoltzTraP2, band interpolation and Boltzmann transport, 2 runs (8 atoms, 6 bands): 26 s (658 irreducible k-points) and 35 s (694 irreducible k-points) on 4 vCPUs (AMD EPYC).", "BoltzTraP2, band interpolation and search for valleys (8 atoms, 6 bands, 658 irreducible k-points): 7 s on 4 vCPUs (Intel Xeon).", "Together these used 28 vCPU-minutes."]}}